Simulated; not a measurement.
{"formula": "In2Ga3", "space_group": "Fdd2", "property": "Bader charges", "method": {"name": "r²SCAN, with Bader's analysis of the density", "program": "our DFT code", "known_error": "In our tests on over 100 crystals, our DFT code's and VASP's mean charges of an element differed by 0.01 e in the median, and by about 0.3 e at most, in perchlorates, where our DFT code's match a calculation with all the electrons."}, "notes": ["Sites are numbered by element in the order of the structure's list, and are given only where an element's atoms differ by 0.05 e or more.", "A Bader charge is not an oxidation state: in a salt it's usually smaller, and in an alloy it also counts how the atoms share the space.", "Our own script averages the atoms' charges, and gives any maximum of the density on a bond between two like atoms of a non-metal or metalloid to those atoms.", "Electrons between the atoms, as in an electride, count as an atom's unless the density has a maximum there."], "caution": "The crystal's structure or ground state is in some doubt; see the notes after the results.", "values": {"mean_charges_e": {"In": 0.23, "Ga": -0.15}, "charges_of_unlike_sites_e": {"Ga1": -0.2, "Ga2": -0.13}, "mean_basin_volumes_Å3": {"In": 24.2, "Ga": 20.2}}, "structure": {"cell": {"a": 8.703, "b": 15.733, "c": 6.363}, "sites": [["In", "16b", 0.0719, 0.2038, 0], ["Ga", "8a", 0, 0, 0.1224], ["Ga", "16b", 0.0154, 0.1148, 0.4342]], "relaxed_in": "r²SCAN", "starting_structure": "a calculated one from the Alexandria database"}, "ground_state": {"method": "r²SCAN", "program": "our DFT code", "energy_above_hull_meV_per_atom": 74, "magnetic_order": "none"}, "notes_on_the_results": {"notes": ["The remaining notes are on the crystal's structure and ground state.", "The crystal's relaxation moved far from the starting structure."]}, "run_times": {"this_property": ["Our DFT code, r²SCAN single point with Bader charges (10 atoms, 384 k-points): 82 s on 4 vCPUs (Intel Xeon)."]}}